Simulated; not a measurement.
{"formula": "Mg2CdO3", "space_group": "P-3m1", "property": "phonon spectrum", "method": {"name": "harmonic phonons by finite displacements in r²SCAN", "program": "The DFT code for the forces and phonopy 4.13 for the interpolation, with our own scripts for the force constants and sums", "known_error": "In our tests of r²SCAN on insulators without moments, the highest optical frequency at Γ, without any longitudinal shift, was typically 1.3% from the measured one (91 crystals) and the entropy at 298 K 1.2% (62), with nine in ten within about 6 and 4%, but one soft polar mode was 30% too low."}, "notes": ["The force constants are from frozen waves at 8 distinct wavevectors, on a superlattice that is at least 12 Å across.", "The LO–TO splitting is from Born charges and ε∞ found by perturbation theory with r²SCAN.", "The optical frequencies at Γ are without the shift of the longitudinal modes.", "The sums over the modes are given whether or not the crystal survives to each temperature, and leave out anharmonicity and thermal expansion.", "An instability between the calculated wavevectors could be missed, as could a weak one to a uniform strain.", "The Debye temperature is that of a Debye spectrum with the same mean frequency, and can lie far from the usual one, which rests on the sound waves.", "The dispersion's lines are in the reciprocal axes of the conventional cell, and run from Γ up to the wave that doubles the primitive cell. A point with * is interpolated, which is least sure for the lowest branches, and can make a real mode imaginary. At ζ = 0 the longitudinal modes have their shift for that direction.", "The remaining notes are on the crystal's structure and ground state.", "The gap in r²SCAN is typically 20 to 30% too narrow, by our tests."], "structure": {"cell": {"a": 3.08, "c": 7.702}, "sites": [["Mg", "2d", "1/3", "2/3", 0.344], ["Cd", "1a", 0, 0, 0], ["O", "1b", 0, 0, 0.5], ["O", "2d", "1/3", "2/3", 0.8055]], "relaxed_in": "r²SCAN", "starting_structure": "a calculated one from the Open Quantum Materials Database"}, "values": {"has_imaginary_modes": false, "highest_frequency_cm-1": 647, "optical_frequencies_at_gamma_cm-1": [131, 131, 189, 189, 266, 322, 322, 327, 327, 344, 344, 364, 392, 564, 600], "highest_longitudinal_frequency_at_gamma_cm-1": 647, "frequencies_at_zone_boundary_cm-1": {"A": [69, 69, 94, 94, 131, 202, 202, 209, 312, 312, 335, 335, 343, 343, 420, 538, 609, 646], "M": [110, 130, 170, 243, 270, 278, 314, 332, 341, 349, 370, 386, 396, 400, 453, 498, 522, 530], "L": [110, 131, 176, 246, 265, 282, 305, 314, 317, 369, 373, 386, 407, 417, 452, 494, 514, 534]}, "dispersion_cm-1": {"(ζ, 0, 0)": {"ζ = 0": [0, 0, 0, 131, 138, 189, 189, 265, 322, 325, 327, 327, 344, 364, 392, 564, 600, 611], "ζ = 1/8*": [59, 60, 97, 147, 177, 203, 216, 275, 319, 333, 339, 349, 353, 379, 386, 554, 565, 616], "ζ = 1/4": [91, 108, 143, 188, 233, 236, 266, 323, 328, 340, 344, 370, 370, 386, 414, 517, 530, 601], "ζ = 3/8*": [105, 128, 164, 228, 258, 260, 322, 328, 337, 344, 365, 383, 389, 405, 424, 503, 509, 569], "ζ = 1/2": [110, 130, 170, 243, 270, 278, 314, 332, 341, 349, 370, 386, 396, 400, 453, 498, 522, 530]}, "(ζ, ζ, 0)": {"ζ = 0": [0, 0, 0, 131, 138, 189, 189, 265, 322, 325, 327, 327, 344, 364, 392, 564, 600, 611], "ζ = 1/6*": [106, 116, 148, 211, 242, 251, 295, 324, 337, 347, 362, 366, 369, 393, 420, 505, 520, 590], "ζ = 1/4": [129, 132, 159, 256, 286, 300, 328, 329, 359, 368, 378, 382, 404, 406, 440, 487, 492, 539], "ζ = 1/3*": [129, 151, 151, 287, 287, 315, 346, 346, 360, 360, 364, 395, 434, 434, 475, 476, 482, 482], "ζ = 1/2": [110, 130, 170, 243, 270, 278, 314, 332, 341, 349, 370, 386, 396, 400, 453, 498, 522, 530]}, "(0, 0, ζ)": {"ζ = 0": [0, 0, 0, 131, 131, 189, 189, 274, 322, 322, 327, 327, 344, 344, 392, 553, 600, 647], "ζ = 1/8*": [20, 20, 41, 127, 127, 191, 191, 266, 319, 319, 329, 329, 344, 344, 397, 550, 602, 647], "ζ = 1/4*": [40, 40, 80, 116, 116, 196, 196, 246, 316, 316, 332, 332, 344, 344, 407, 545, 605, 647], "ζ = 3/8*": [59, 59, 103, 103, 114, 200, 200, 222, 313, 313, 334, 334, 343, 343, 416, 540, 608, 646], "ζ = 1/2": [69, 69, 94, 94, 131, 202, 202, 209, 312, 312, 335, 335, 343, 343, 420, 538, 609, 646]}}, "density_of_states": {"bin_width_cm-1": 40, "percent_of_modes": [0, 1, 6, 9, 4, 5, 9, 7, 18, 17, 7, 4, 7, 5, 2, 1, 0]}, "mean_frequency_cm-1": 331, "mean_frequency_by_element_cm-1": {"Mg": 320, "Cd": 143, "O": 401}, "debye_temperature_of_the_mean_frequency_K": 635, "widest_gap_cm-1": 0, "zero_point_energy_meV_per_atom": 61.6, "vibrational_free_energy_meV_per_atom": {"50 K": 61, "100 K": 60, "200 K": 53, "298 K": 37, "600 K": -47, "1000 K": -215}, "vibrational_entropy_J_per_K_mol_atoms": {"50 K": 0.7, "100 K": 3.5, "200 K": 11.4, "298 K": 18.5, "600 K": 34.0, "1000 K": 46.2}, "isochoric_heat_capacity_J_per_K_mol_atoms": {"50 K": 1.9, "100 K": 6.9, "200 K": 15.8, "298 K": 19.9, "600 K": 23.5, "1000 K": 24.4}, "isochoric_specific_heat_at_298_K_J_per_g_K": 0.572, "mean_on_site_force_constant_N_per_m": {"Mg": 160, "Cd": 165, "O": 161}, "rms_displacement_along_one_axis_at_298_K_Å": {"Mg": 0.069, "Cd": 0.068, "O": 0.071}, "rms_displacement_along_one_axis_at_0_K_Å": {"Mg": 0.049, "Cd": 0.035, "O": 0.054}, "rms_displacement_by_axis_at_298_K_Å": {"Mg": {"c": 0.068, "perpendicular to c": 0.07}, "Cd": {"c": 0.066, "perpendicular to c": 0.069}, "O": {"c": 0.07, "perpendicular to c": 0.071}}}, "ground_state": {"method": "r²SCAN", "program": "dft", "energy_above_hull_meV_per_atom": 53, "magnetic_order": "none"}, "notes_on_the_results": {"notes": ["The zone's boundary is listed only where a wave doubles the cell. The softest mode there has 89% of its kinetic energy on Cd, and moves the atoms mostly perpendicular to c. Cd moves furthest.", "The spectrum has no gap wider than 6 cm⁻¹."]}, "run_times": {"this_property": ["r²SCAN single point, 26 runs: from 5 s (6 atoms, 288 k-points) to 26 s (12 atoms, 144 k-points) on 4 vCPUs (AMD EPYC), summing to 7.4 min.", "r²SCAN single point, 22 runs (24 atoms, 72 k-points): 12 to 18 s each on 16 vCPUs (AMD EPYC), summing to 5.2 min.", "r²SCAN DFPT permittivity and Born charges with their ground state (6 atoms, 243 k-points, further k-points of its own for the field's response): 16 s on 4 vCPUs (AMD EPYC).", "phonopy, phonon spectrum and thermal properties from given force constants (6 atoms): 2 s on 4 vCPUs (AMD EPYC).", "phonopy, phonon density of states from given force constants (6 atoms): 2 s on 4 vCPUs (AMD EPYC).", "phonopy, phonon dispersion from given force constants (6 atoms): 1 s on 4 vCPUs (AMD EPYC).", "Together these used 1.9 vCPU-hours."]}}